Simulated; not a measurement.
{"formula": "TaMnNi2", "space_group": "P4/mmm", "property": "electric field gradients and quadrupole couplings", "method": {"name": "r²SCAN", "program": "our DFT code", "known_error": "In our tests on 74 crystals, none a known magnet or with a U, 83 quadrupole couplings lay typically 10% from the measured ones, but small ones can be far off, and in four salts with nearly degenerate d orbitals Fe's Mössbauer splittings were mostly 1.6 to 3 times too large."}, "notes": ["The gradients are for atoms at rest. Vzz is the tensor's principal value of largest size. A coupling is the size of eQVzz/h, for the isotope's tabulated quadrupole moment Q (Stone, IAEA, INDC(NDS)-0833, 2021).", "Spin–orbit coupling is left out, which can move the gradients at and beside Ta. In our tests it moved some heavy elements' by next to nothing, and Bi's in Bi₂Se₃ by over half.", "The gradient at Ni is less sure than the known error says. In our repeats of gradients over 0.3 × 10²¹ V/m² that passed our other checks, our DFT code's and VASP's sizes differed by over a quarter at 17 of 48 sites of Ni and 12 of 44 of Ir, against 4% of all others.", "The gradients are those of the magnetic state, whose order, uneven filling of the orbitals or slight distortion can give a site a gradient or an asymmetry that the structure's symmetry forbids. Where it makes a site's atoms differ, the largest is given. An NQR line leaves out the hyperfine field of that order, which would split it.", "The remaining notes are on the crystal's structure and ground state.", "r²SCAN can give a metal moments that are too large, or that the real one lacks, and can choose the wrong order."], "caution": "Some of these results are doubtful; see the notes after them.", "structure": {"cell": {"a": 3.648, "c": 3.755}, "sites": [["Ta", "1a", 0, 0, 0], ["Mn", "1c", 0.5, 0.5, 0], ["Ni", "2e", 0, 0.5, 0.5]], "relaxed_in": "r²SCAN", "starting_structure": "a calculated one from the Alexandria database"}, "values": {"sites": {"Ta": {"Vzz_1e21_V_per_m2": -0.27, "asymmetry": 0.0, "isotope": "181Ta", "quadrupole_coupling_size_MHz": 20.4, "highest_NQR_line_MHz": 4.38}, "Mn": {"Vzz_1e21_V_per_m2": 1.33, "asymmetry": 0.0, "Vzz_axis": "along c", "isotope": "55Mn", "quadrupole_coupling_size_MHz": 10.6, "highest_NQR_line_MHz": 3.17}, "Ni": {"Vzz_1e21_V_per_m2": 2.3, "asymmetry": 0.09, "isotope": "61Ni", "quadrupole_coupling_size_MHz": 9.0, "highest_NQR_line_MHz": 4.51}}}, "ground_state": {"method": "r²SCAN", "program": "our DFT code", "energy_above_hull_meV_per_atom": 101, "magnetic_order": "ferromagnetic"}, "notes_on_the_results": {"notes": ["By Löwdin's projections, Mn's d orbitals hold 5.86 electrons, and dxy + dx²−y² − (dxz + dyz)/2 − dz² is +0.20, with z along the axis of Vzz. These counts move charge from anions to cations, so they compare only between sites with like neighbours, and to about 0.03 electron. A positive imbalance makes Vzz more positive, but uneven p orbitals, which aren't counted, often outweigh it.", "At Ta and Ni, a coarser mesh of k-points may change the gradient by up to a quarter, or by 0.04 × 10²¹ V/m² where it is small."]}, "run_times": {"this_property": ["Our DFT code, r²SCAN single point with electric field gradients, 2 runs (4 atoms, spin-polarised): 26 s (7,680 k-points) and 86 s (20,102 k-points) on 16 vCPUs (AMD EPYC).", "Our DFT code, r²SCAN single point (4 atoms, 4,056 k-points, spin-polarised): 84 s on 4 vCPUs (AMD EPYC).", "Together these used 35 vCPU-minutes."]}}